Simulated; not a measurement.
{"formula": "MgNbF6", "space_group": "C2/m", "property": "phonon spectrum", "method": {"name": "harmonic phonons by finite displacements in r²SCAN", "program": "Our DFT code for the forces and phonopy 4.13 for the interpolation, with our own scripts for the force constants and sums", "known_error": "In our tests of r²SCAN, 11 of 136 crystals with a measured structure had an imaginary mode, and in 7 crystals whose lowest mode was at 20i to 73i cm⁻¹, VASP's lay within 9 cm⁻¹ of it."}, "notes": ["The force constants are from frozen waves at 6 distinct wavevectors, on a superlattice that is at least 10 Å across.", "The LO–TO splitting is from Born charges and ε∞ found by perturbation theory in our DFT code with PBEsol+U, on the crystal as relaxed in PBEsol+U, with a U of 3.5 eV on Nb, so the longitudinal modes and the highest frequency are less sure than the rest.", "The optical frequencies at Γ are without the shift of the longitudinal modes.", "The zone's boundary is listed only where a wave doubles the cell.", "The dispersion's lines are in the reciprocal axes of the conventional cell, and run from Γ up to the wave that doubles the primitive cell. A point with * is interpolated, which is least sure for the lowest branches, and can make a real mode imaginary. At ζ = 0 the longitudinal modes have their shift for that direction.", "A negative frequency is an imaginary one.", "Wavevectors q are in the reciprocal axes of the conventional cell.", "The remaining notes are on the crystal's structure and ground state.", "r²SCAN can choose the wrong magnetic order, or give one to a crystal that really has none."], "caution": "Some of these results are doubtful; see the notes after them.", "values": {"has_imaginary_modes": true, "most_imaginary_frequency_cm-1": -21, "most_imaginary_at": "q = (1, 0, 0)", "highest_frequency_cm-1": 690, "optical_frequencies_at_gamma_cm-1": [17, 86, 136, 143, 147, 176, 210, 220, 229, 245, 258, 259, 294, 368, 375, 399, 419, 521, 540, 554, 657], "highest_longitudinal_frequency_at_gamma_cm-1": 690, "frequencies_at_zone_boundary_cm-1": {"q = (1, 0, 0)": [-21, 58, 73, 111, 149, 150, 161, 174, 188, 200, 202, 207, 207, 225, 260, 265, 386, 391, 430, 539, 542, 552, 562, 643], "q = (1/2, 1/2, 1/2)": [62, 68, 104, 113, 144, 151, 153, 161, 165, 191, 200, 209, 225, 241, 245, 382, 390, 401, 418, 526, 540, 549, 573, 637], "q = (1/2, 1/2, 0)": [79, 80, 90, 104, 120, 127, 156, 178, 190, 207, 220, 235, 247, 261, 299, 332, 340, 379, 390, 449, 495, 515, 667, 668], "q = (0, 0, 1/2)": [80, 89, 102, 106, 107, 132, 147, 190, 199, 201, 211, 231, 235, 254, 309, 335, 356, 369, 384, 471, 494, 523, 659, 666], "q = (1, 0, 1/2)": [89, 94, 100, 108, 110, 144, 155, 166, 192, 201, 212, 230, 238, 270, 282, 336, 345, 366, 393, 462, 510, 528, 641, 667]}, "dispersion_cm-1": {"(ζ, 0, 0)": {"ζ = 0": [0, 0, 0, 17, 86, 136, 143, 147, 176, 219, 220, 229, 258, 259, 274, 294, 370, 375, 412, 419, 536, 554, 657, 659], "ζ = 1/4*": [4, 9, 24, 59, 89, 142, 145, 150, 179, 204, 228, 229, 254, 258, 285, 285, 371, 379, 394, 434, 537, 554, 649, 658], "ζ = 1/2*": [-14, 36, 41, 102, 105, 145, 155, 158, 186, 187, 225, 227, 237, 259, 270, 289, 374, 386, 388, 461, 540, 556, 623, 655], "ζ = 3/4*": [-20, 53, 63, 125, 127, 148, 157, 166, 184, 188, 213, 215, 225, 244, 262, 266, 385, 390, 411, 501, 545, 560, 585, 648], "ζ = 1": [-21, 58, 73, 111, 149, 150, 161, 174, 188, 200, 202, 207, 207, 225, 260, 265, 386, 391, 430, 539, 542, 552, 562, 643]}, "(0, ζ, 0)": {"ζ = 0": [0, 0, 0, 17, 86, 136, 143, 153, 181, 210, 220, 245, 258, 259, 270, 294, 368, 395, 399, 419, 521, 540, 657, 690], "ζ = 1/4*": [32, 55, 61, 84, 99, 137, 144, 163, 180, 205, 222, 242, 249, 257, 275, 336, 351, 379, 403, 423, 516, 533, 659, 686], "ζ = 1/2*": [67, 81, 88, 110, 123, 134, 151, 177, 190, 211, 222, 230, 237, 246, 269, 335, 367, 376, 412, 439, 503, 535, 652, 671], "ζ = 3/4*": [47, 88, 98, 107, 126, 143, 147, 175, 196, 201, 210, 219, 222, 233, 259, 315, 367, 382, 424, 483, 528, 545, 614, 653], "ζ = 1": [-21, 58, 73, 111, 149, 150, 161, 174, 188, 200, 202, 207, 207, 225, 260, 265, 386, 391, 430, 539, 542, 552, 562, 643]}, "(0, 0, ζ)": {"ζ = 0": [0, 0, 0, 17, 86, 136, 147, 156, 176, 212, 220, 229, 258, 259, 266, 294, 375, 390, 401, 419, 522, 554, 657, 673], "ζ = 1/8*": [33, 37, 37, 41, 92, 138, 144, 162, 176, 211, 218, 226, 255, 257, 273, 309, 371, 387, 393, 427, 520, 550, 658, 672], "ζ = 1/4*": [59, 61, 69, 75, 104, 138, 144, 172, 178, 207, 220, 225, 249, 250, 286, 340, 360, 378, 381, 442, 513, 541, 659, 669], "ζ = 3/8*": [74, 82, 93, 99, 107, 135, 147, 183, 187, 203, 222, 226, 240, 250, 301, 343, 364, 371, 372, 460, 502, 529, 659, 667], "ζ = 1/2": [80, 89, 102, 106, 107, 132, 147, 190, 199, 201, 211, 231, 235, 254, 309, 335, 356, 369, 384, 471, 494, 523, 659, 666]}}, "density_of_states": {"bin_width_cm-1": 40, "percent_of_modes": [1, 5, 12, 11, 11, 13, 9, 2, 4, 10, 3, 3, 3, 6, 1, 2, 6, 0], "percent_imaginary": "<0.1"}, "mean_frequency_cm-1": null, "zero_point_energy_meV_per_atom": null, "vibrational_entropy_J_per_K_mol_atoms": null, "isochoric_heat_capacity_J_per_K_mol_atoms": null}, "structure": {"cell": {"a": 9.07, "b": 5.698, "c": 5.331, "beta": 122.88}, "sites": [["Mg", "2a", 0, 0, 0], ["Nb", "2d", 0, 0.5, 0.5], ["F", "4i", 0.252, 0, 0.1492], ["F", "8j", 0.0427, 0.2465, 0.2945]], "relaxed_in": "r²SCAN", "starting_structure": "a calculated one, made by putting other elements into a structure from the Materials Project or the Crystallography Open Database and relaxing it with the learned potential PET-OMat"}, "ground_state": {"method": "r²SCAN", "program": "our DFT code", "energy_above_hull_meV_per_atom": 11, "magnetic_order": "ferromagnetic", "kind_of_order_is_decided_in_this_method": false}, "notes_on_the_results": {"notes": ["There are imaginary modes at 1 of the 6 wavevectors that were calculated. The lowest calculated mode is 21i cm⁻¹ at the zone-boundary point q = (1, 0, 0). It has 100% of its kinetic energy on F. F moves furthest. So the crystal would probably distort at 0 K, unless zero-point motion prevents it. Heat can make such a structure stable, which harmonic phonons can't show.", "The sums over the modes don't count as values, since they need every mode to be real. With every imaginary mode taken as a real one of the same size, the sums over the zone give a mean frequency of 283 cm⁻¹, a zero-point energy of 52.7 meV per atom, and at 298 K an entropy of 24.7 and a heat capacity of 20.8 J/(K·mol of atoms).", "The forces are those of its calculated ferromagnetic order at 0 K.", "The remaining notes are on the crystal's structure and ground state.", "The crystal's relaxation began in space group Fm-3m with 8 atoms in the primitive cell, and didn't keep that symmetry.", "The magnetic order is undecided, since the lowest states are too close to rank with confidence.", "Without a U, the gap in r²SCAN of a compound with moments on an open d shell can be several times too narrow."]}, "run_times": {"this_property": ["Our DFT code, r²SCAN single point, 69 runs (spin-polarised): from 13 s (8 atoms, 480 k-points) to 83 s (16 atoms, 240 k-points) on 16 vCPUs (AMD EPYC), summing to 48 min.", "Our DFT code, PBEsol+U single point, 3 runs (spin-polarised): from 15 s (8 atoms, 7×7×7 k-mesh) to 40 s (32 atoms, 24 k-points) on 4 vCPUs (Intel Xeon), summing to 84 s.", "Our DFT code, PBEsol+U single point (32 atoms, 96 k-points, spin-polarised): 31 s on 16 vCPUs (AMD EPYC).", "Our DFT code, PBEsol+U search for the lowest filling of the orbitals (32 atoms, 9 k-points, spin-polarised, light settings): 2.6 min on 4 vCPUs (Intel Xeon 6975P-C).", "Our DFT code, PBEsol+U relaxation (32 atoms, 24 k-points, spin-polarised, 11 steps): 1.8 min on 4 vCPUs (Intel Xeon 6975P-C).", "Our DFT code, PBEsol+U single point with band energies, 2 runs (8 atoms, 7×7×7 k-mesh, spin-polarised): 23 s (bands at 44 k-points) and 25 s (bands at 141 k-points) on 4 vCPUs (Intel Xeon).", "Our DFT code, PBEsol+U DFPT permittivity and Born charges with their ground state (8 atoms, 5×5×5 k-mesh, further k-points of its own for the field's response, spin-polarised): 60 s on 4 vCPUs (Intel Xeon 6975P-C).", "phonopy, phonon spectrum and thermal properties from given force constants (8 atoms): 3 s on 4 vCPUs (Intel Xeon).", "phonopy, phonon density of states from given force constants (8 atoms): 2 s on 4 vCPUs (Intel Xeon).", "phonopy, phonon dispersion from given force constants (8 atoms): 1 s on 4 vCPUs (Intel Xeon).", "Together these used 13 vCPU-hours."]}}